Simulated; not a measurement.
{"formula": "GaN", "space_group": "P6_3mc", "property": "a dopant's or impurity's charge states, levels and formation energy", "of": {"defect": "S on N's site"}, "series": ["Guests on N's site in GaN (P6_3mc)", "S on N's site in different crystals"], "results": {"r²SCAN": {"method": {"name": "r²SCAN supercell at one k-point, searched from several starting structures in PBEsol, corrected for its size, and set against HSE06's band edges, with the energies of the states that are stable or nearly so from a larger supercell of 140 atoms", "program": "VASP 6.6.1 for the supercells and the alignment of the band edges, and our DFT code for the host's permittivities, gap in HSE06 and competing phases, with our own scripts for the search, the relaxations and the size correction", "known_error": "As it's run here, 16 levels of single donors were 0.12 eV from measured ones on average, or 39% of their mean depth. It gave no value for 4 more, which may be the harder ones. The tests of the method as it's run here weren't blind: the calculation, and our rules for which values count, were refined after results on those cases had been seen, though nothing was fitted to them. With earlier builds and no larger supercell, a blind test missed our pass mark on 20 donors, whose depths were 0.15 eV from measured ones on average (75% of the mean depth). Formation energies were checked only for 8 interstitial 3d metals in Si, and were 0.43 eV (16%) from measured ones on average, and mostly too low.", "formation_energies": "They are VASP's, all lowered by 0.21 eV, which is our DFT code's difference from it on single points at a charge of +1, each with its own elements. That is because VASP's PAW files here are lighter."}, "values": {"host_band_gap_in_HSE06_eV": 3.21, "stable_charges": [1, 0], "further_charges_may_be_stable": true, "transition_levels": [{"charges": "+1/0", "rests_on": "a hydrogen-like model with r²SCAN's band mass", "above_valence_band_eV": 3.19, "below_conduction_band_eV": 0.03, "kind": "shallow donor"}], "formation_energy_with_fermi_level_at_valence_band_top_eV": {"+1": -0.76, "0": 2.42}, "formation_energy_with_fermi_level_in_mid_gap_eV": 0.84, "growth_for_these_energies": {"favours_the_defect": "most", "chemical_potentials_from_elements_at_0_K_eV": {"S": -1.28, "N": -1.03}, "in_equilibrium_with": ["solid GaS from the Materials Project"]}}, "bader_charges": {"method": "Bader's partition of r²SCAN's density in our DFT code, on VASP's structures and spins, in units of e. They are usually much smaller than formal charges.", "by_the_cell's_charge": {"+1": {"guest": -1.05, "atom_that_it_replaces": -1.67, "nearest_neighbours": [{"element": "Ga", "count": 4, "mean_charge": 1.62, "in_the_perfect_crystal": 1.67}]}}}, "second_code": {"method": "Our DFT code repeated the stable states in r²SCAN as single points on VASP's structures and spins, with its own PAW files and its own energies of the elements. It then searched each for a lower electronic state, with the spin free and the atoms held. The structures, the band edges, any change in a larger supercell and any hydrogen-like estimate are taken from the first calculation, so those aren't checked.", "formation_energy_from_the_elements_in_mid_gap": {"dft_eV": 0.59, "difference_as_percent": -26.2}, "search_by_charge": {"+1": "It found no state more than 0.05 eV lower."}}}, "HSE06": {"method": {"name": "HSE06 supercell at one k-point, with the atoms relaxed from where r²SCAN left them after a search in PBEsol, and corrected for its size, with r²SCAN's changes of energy in a larger supercell of 140 atoms", "program": "Our DFT code, after the semilocal runs in VASP 6.6.1, with our own scripts for the search, the relaxations and the size correction", "known_error": "As it's run here, 19 levels of single donors were 0.10 eV from measured ones on average, or 32% of their mean depth. It gave no value for 1 more, which may be the harder ones. The tests of the method as it's run here weren't blind: the calculation, and our rules for which values count, were refined after results on those cases had been seen, though nothing was fitted to them. With an earlier build of VASP, no larger supercell and the atoms held, a blind test missed our pass mark on 20 donors, whose depths were 0.13 eV from measured ones on average (59% of the mean depth)."}, "values": {"host_band_gap_eV": 3.21, "stable_charges": [1, 0], "further_charges_may_be_stable": true, "transition_levels": [{"charges": "+1/0", "rests_on": "a hydrogen-like model with r²SCAN's band mass", "above_valence_band_eV": 3.19, "below_conduction_band_eV": 0.03, "kind": "shallow donor"}]}, "second_code": {"method": "For a random sample, VASP repeated this study in HSE06 with its own PAW files, from the same structures of r²SCAN's, which it relaxed. It shares the host's gap, the step from the supercell's k-point to the valence-band top, the permittivity and r²SCAN's changes in a larger supercell. It tried only the spins that r²SCAN had, and made no search for a lower state.", "formation_energy_from_the_elements_in_mid_gap": {"dft_eV": 0.46, "VASP_eV": 0.59, "difference_as_percent": 30.3}, "result": "Neither code has a settled deep level."}}, "DD-RSH-CAM": {"method": {"name": "DD-RSH-CAM supercell at one k-point, with the atoms relaxed from where r²SCAN left them after a search in PBEsol, and corrected for its size, with r²SCAN's changes of energy in a larger supercell of 140 atoms", "program": "Our DFT code, after the semilocal runs in VASP 6.6.1, with our own scripts for the search, the relaxations and the size correction", "known_error": "As it's run here, 20 levels of single donors were 0.15 eV from measured ones on average, or 50% of their mean depth, and mostly too deep. The tests of the method as it's run here weren't blind: the calculation, and our rules for which values count, were refined after results on those cases had been seen, though nothing was fitted to them. With an earlier build of VASP, no larger supercell and the atoms held, a blind test missed our pass mark on 17 donors, whose depths were 0.19 eV from measured ones on average (79% of the mean depth)."}, "values": {"host_band_gap_eV": 3.63, "stable_charges": [1, 0], "further_charges_may_be_stable": true, "transition_levels": [{"charges": "+1/0", "rests_on": "a hydrogen-like model with r²SCAN's band mass", "above_valence_band_eV": 3.61, "below_conduction_band_eV": 0.03, "kind": "shallow donor"}]}, "second_code": {"method": "For a random sample, VASP repeated this study in DD-RSH-CAM with its own PAW files, from the same structures of r²SCAN's, which it relaxed. It shares the host's gap, the step from the supercell's k-point to the valence-band top, the permittivity and r²SCAN's changes in a larger supercell. It tried only the spins that r²SCAN had, and made no search for a lower state.", "result": "Neither code has a settled deep level."}}}, "formation_energy_from_the_elements_in_mid_gap": {"about": "The guest comes from its element at 0 K, and any atom that it replaces returns to its own, so no compound limits their chemical potentials. The Fermi level is in the middle of HSE06's gap, and each method has its own lowest charge there. The elements have r²SCAN's structures and magnetic orders in each method, but for weak moments and moves worth under 0.05 eV, and any change that r²SCAN found in a larger supercell is added in each. Unless it's noted otherwise, the r²SCAN and rev-vdW-DF2 values are VASP's, shifted by our DFT code's difference from it on single points in r²SCAN. The HSE06 value comes from the same code and supercells as its levels, with no dispersion forces. The rev-vdW-DF2 value comes from single points in VASP on r²SCAN's structures and spins, at each charge within 0.5 eV of the lowest in r²SCAN. HSE06's and rev-vdW-DF2's formation energies haven't been checked against measurements. The shift of VASP's values is 0.21 eV downwards.", "r²SCAN": {"program": "VASP, shifted towards our DFT code", "charge": 1, "energy_eV": 0.59}, "HSE06": {"program": "our DFT code", "charge": 1, "energy_eV": 0.46, "by_charge_with_fermi_level_at_valence_band_top_eV": {"+1": -1.15}}, "rev-vdW-DF2": {"program": "VASP, shifted towards our DFT code", "charge": 1, "energy_eV": 0.73}, "agreement": {"on_the_sign": "they agree", "spread_eV": 0.27, "spread_as_percent_of_the_mean_size": 46}}, "explaining_quantities": {"about": "These are for the first supercell, and the charges that came out stable, except those whose energy is only an estimate. Each functional relaxes from the last one's structure, and stops once it's predicted to gain under 8 meV more (16 in r²SCAN, after its first step), so distances may be a few hundredths of an Å off its own minimum, or still the last one's. One k-point can split bonds that should be equal, by as much as 6% for a soft centre in a narrow gap, and so a splitting of that size doesn't show a real distortion. A guest's move off its site may be false too. Orbitals are Kohn–Sham ones at the supercell's one k-point, which misses the band edges, and count from that functional's own valence-band top with no correction for the cell's charge, so they aren't transition levels. The nearest atoms needn't all be bonded.", "host_band_edges_on_r²SCAN's_structure_with_the_mean_potentials_aligned": {"r²SCAN": {"valence_band_top_eV": 0.0, "conduction_band_bottom_eV": 2.33}, "HSE06": {"valence_band_top_eV": -0.56, "conduction_band_bottom_eV": 2.65}}, "host_static_permittivity_in_r²SCAN_principal_values": [9.6, 9.6, 10.6], "r²SCAN": {"moments_and_shares": "within VASP's atomic spheres", "nearest_atoms_of_the_replaced_atom_Å": {"Ga": [1.95, 1.95, 1.95, 1.95]}, "by_charge": {"+1": {"nearest_atoms_Å": {"Ga": [2.23, 2.23, 2.23, 2.26]}, "guest_off_its_site_Å": 0.04, "largest_move_of_a_host_atom_Å": 0.35, "the_cell's_moment_μB": 0, "highest_filled_orbital": {"eV": -0.21, "percent_on_the_guest": 1}, "lowest_empty_orbital": {"eV": 3.31, "percent_on_the_guest": 1}}}}, "HSE06": {"moments_and_shares": "Hirshfeld's and Voronoi's, in our DFT code", "nearest_atoms_of_the_replaced_atom_Å": {"Ga": [1.95, 1.95, 1.95, 1.95]}, "by_charge": {"+1": {"nearest_atoms_Å": {"Ga": [2.24, 2.24, 2.24, 2.27]}, "guest_off_its_site_Å": 0.05, "largest_move_of_a_host_atom_Å": 0.36, "the_cell's_moment_μB": 0, "highest_filled_orbital": {"eV": -0.25, "percent_on_the_guest": 2}, "lowest_empty_orbital": {"eV": 4.21, "percent_on_the_guest": 1}}}}, "DD-RSH-CAM": {"moments_and_shares": "Hirshfeld's and Voronoi's, in our DFT code", "nearest_atoms_of_the_replaced_atom_Å": {"Ga": [1.95, 1.95, 1.95, 1.95]}, "by_charge": {"+1": {"nearest_atoms_Å": {"Ga": [2.25, 2.25, 2.25, 2.28]}, "guest_off_its_site_Å": 0.05, "largest_move_of_a_host_atom_Å": 0.38, "the_cell's_moment_μB": 0, "highest_filled_orbital": {"eV": -0.27, "percent_on_the_guest": 2}, "lowest_empty_orbital": {"eV": 4.73, "percent_on_the_guest": 1}}}}}, "structure": {"host": {"relaxed_in": "r²SCAN", "relaxed_by": "our DFT code", "cell": {"a": 3.184, "c": 5.184}, "sites": [["Ga", "2b", "1/3", "2/3", 0], ["N", "2b", "1/3", "2/3", 0.3768]], "starting_structure": "a calculated one from the Materials Project"}, "defect_in_r²SCAN": {"supercell_vectors_Å": [[9.552, 0.0, 0.0], [4.776, 8.272, 0.0], [0.0, 0.0, 10.369]], "the_16_nearest_atoms_from_the_guest_by_charge_Å": {"+1": [["Ga", 1.8, -1.05, 0.78], ["Ga", 0.0, 2.09, 0.78], ["Ga", -1.81, -1.04, 0.78], ["Ga", 0.0, 0.0, -2.26], ["N", 3.21, 0.0, 0.03], ["N", 1.61, 2.78, 0.03], ["N", -1.61, 2.78, 0.03], ["N", 1.6, -2.79, 0.03], ["N", -3.21, 0.0, 0.03], ["N", -1.61, -2.79, 0.03], ["N", -1.62, -0.93, -2.62], ["N", 1.62, -0.94, -2.62], ["N", 0.0, 1.88, -2.62], ["Ga", 0.0, 0.0, 3.26], ["N", -1.61, -0.93, 2.68], ["N", 1.62, -0.93, 2.68]]}}}, "notes": {"on all the methods": ["Charges from +1 to −1 were calculated, in a supercell of 72 atoms whose images lie 9.6 Å apart. There, at one mean-value k-point, away from Γ, VASP relaxed 14 defect structures with PBEsol, and then, with r²SCAN, the best at each charge that the defect held. A relaxation stops, often at its first step in the second functional, once it is predicted to gain under 4 meV more in the first or 8 meV in the second (16 after its first step), and that gain is counted. One that runs out of steps may have up to 50 meV left. The size correction (after Kumagai and Oba) uses a static permittivity of 9.6 to 10.6 by axis. Of the structures in PBEsol, 4 began from random distortions, at a charge of +1. Where PBEsol left other forms near the best there, the lowest few were relaxed in r²SCAN too. That stage found no clearly lower state that is counted.", "At a charge of −1 the extra electrons spread widely from each of the search's usual starting structures that settled in PBEsol, whose conduction band lies too low. So three distorted starting structures were relaxed again at a k-point where that band lies 1.28 eV higher. None gave a settled structure with those electrons localised in the gap. A DX centre isn't ruled out.", "Only the nearest neighbours are listed, so longer bonds may be left out.", "Every value leaves out spin–orbit coupling, which in r²SCAN hardly changes the host's gap.", "The host was relaxed with its symmetry kept. On a coarser k-mesh that both codes took, VASP's gap with the supercell's PAW files differs from our DFT code's in HSE06 by −0.009 eV (−0.3%), and in DD-RSH-CAM by −0.003 eV (−0.1%).", "DD-RSH-CAM's share of exact exchange comes from the electronic permittivity in r²SCAN, and wasn't made self-consistent. Fitted to the screening in the random-phase approximation on r²SCAN's bands, its inverse range is 1.44 Å⁻¹.", "The search can still miss a lower structure. In 91 settled defects of a random sample, twelve further random starting structures at each charge that they held lowered the least energy at some Fermi level by over 0.1 eV in 11, in r²SCAN's first supercell. The median of those falls was 0.4 eV (17% of the gap), and the largest 1.9 eV. Counting unstable charges too, 27 of 424 states fell by over 0.1 eV. This record's values include no such further random structures.", "To scale any error here, 0.1 eV is 3.1% of this crystal's gap in HSE06. The tests and other runs of ours that the methods' notes cite mostly used earlier builds of the programs."], "on r²SCAN": ["Aligned by the mean electrostatic potential, HSE06's valence-band top lies 0.56 eV below r²SCAN's, and its conduction-band bottom 0.32 eV above r²SCAN's, whose gap is 2.33 eV with the supercell's settings. Unless it is said below, a deep level stays put while those edges move, so its depth changes by that edge's shift.", "With r²SCAN, VASP also relaxed the states that are stable or nearly so in a larger supercell, of 140 atoms whose images lie 12.2 Å apart, and corrected them likewise. That changed their energies by −0.16 eV at +1. The results include those changes, while the structures are the first cell's. Any other charge takes the change of the nearest one that was repeated. Counting from the valence-band top, the first cell alone gave (+1/0) shallow, about 0.026 eV from the conduction-band bottom by a hydrogen-like model. A still larger cell might move the formation energy by up to as much again, either way.", "The level (+1/0) is shallow: no deeper state of its electron was found by a search that began in PBEsol, and a hydrogen-like model with a calculated band mass of 0.19 free-electron masses binds it by roughly 0.026 eV.", "At a charge of +1, it has 4 Ga at 2.23 to 2.26 Å, where N had 4 Ga at 1.95 Å.", "N₂ is taken as no richer than at 1000 K and 1 bar, and all else is at 0 K. With the Fermi level less than 0.76 eV above the valence-band top its energy is below zero, so it would form until it had pushed the Fermi level back.", "The supercell's shape and volume were held, and the strain around this S reaches its images, so the formation energies may be too high or too low.", "HSE06 often makes so wide a gap too narrow, by a few tenths of an eV or, in the widest, by over 2 eV, so levels may lie further from one edge or both than is given, and one just inside the true gap may be missed. The edges' error also passes into the formation energies of charged states, and of those with a shallow or localised carrier.", "The chemical potentials rest on energies at 0 K in r²SCAN, by our DFT code, of the elements, the host and any competing phases, each relaxed within its symmetry and searched for lower magnetic states in small cells. Those phases were picked from lists of known and predicted crystals by earlier calculations and learned potentials' estimates, so one may have been missed. Unmeasured cells that seem to be only the host with a little of the guest weren't counted.", "The formation energy depends only on the difference between the two chemical potentials, and other pairs may give the same."], "on HSE06": ["Our DFT code then relaxed the perfect cell and two of the defect's structures in HSE06, on the same lattice. The perfect cell's atoms hardly moved. The valence-band top and the gap of 3.21 eV are HSE06's by our DFT code for the crystal's own cell, whose atoms were relaxed likewise, but on a k-mesh and with its symmetry kept. That hardly changed the gap.", "At each structure's end our DFT code searched for a lower electronic state, with the net spin free. The atoms were held in that search, so it can miss a state that is lower only once they have moved. For the states that count it found none more than 0.03 eV lower.", "With r²SCAN, VASP also relaxed the states that are stable or nearly so in a larger supercell, of 140 atoms whose images lie 12.2 Å apart, and corrected them likewise. That changed their energies by −0.16 eV at +1. HSE06 wasn't run in that cell, and its energies at those charges are given the same changes. Any other charge takes the change of the nearest one that was repeated.", "As the Fermi level rises through the gap, the defect's charge goes from +1 to 0. (+1/0) is shallow: no deeper state of its electron was found, and a hydrogen-like model with a calculated band mass of 0.19 free-electron masses binds it by roughly 0.026 eV. No negative state was found to be stable in the gap.", "Counting from the valence-band top, the study from r²SCAN's energies, in the same gap, has (+1/0) shallow, about 0.026 eV from the conduction-band bottom by a hydrogen-like model.", "At a charge of +1, it has 4 Ga at 2.24 to 2.27 Å, where N had 4 Ga at 1.95 Å.", "In HSE06 some of the charge is in a band at a charge of 0, so that state is left out.", "The defect's own relaxation in HSE06 gained 0.00 eV at +1.", "These further numbers aren't settled. A state at a charge of 0 isn't counted, since some of the charge is in a band. If it is counted, then by HSE06's own states, at +1 and 0, (+1/0) lies 0.69 eV inside the conduction band. The energy of so spread an electron depends on the cell. At its one k-point, the perfect crystal's lowest empty level lies 1.03 eV above the conduction-band bottom, and the electron gains up to 0.16 eV by exchange with itself.", "A shallow level's depth isn't the hybrid's own, since the model takes the mass and permittivity that the study in r²SCAN used. HSE06 often makes so wide a gap too narrow, by a few tenths of an eV or, in the widest, by over 2 eV, so levels may lie further from one edge or both than is given, and one just inside the true gap may be missed."], "on DD-RSH-CAM": ["Our DFT code then relaxed the perfect cell and two of the defect's structures in DD-RSH-CAM, on the same lattice. The perfect cell's atoms hardly moved. The valence-band top and the gap of 3.63 eV are DD-RSH-CAM's by our DFT code for the crystal's own cell, whose atoms were relaxed likewise, but on a k-mesh and with its symmetry kept. That hardly changed the gap. DD-RSH-CAM's share of exact exchange falls from 100% at short range to 18% at long range, which is the inverse of the crystal's electronic permittivity, and is half way between at 0.3 Å.", "At each structure's end our DFT code searched for a lower electronic state, with the net spin free. The atoms were held in that search, so it can miss a state that is lower only once they have moved. For the states that count it found none more than 0.03 eV lower.", "With r²SCAN, VASP also relaxed the states that are stable or nearly so in a larger supercell, of 140 atoms whose images lie 12.2 Å apart, and corrected them likewise. That changed their energies by −0.16 eV at +1. DD-RSH-CAM wasn't run in that cell, and its energies at those charges are given the same changes. Any other charge takes the change of the nearest one that was repeated.", "As the Fermi level rises through the gap, the defect's charge goes from +1 to 0. (+1/0) is shallow: no deeper state of its electron was found, and a hydrogen-like model with a calculated band mass of 0.19 free-electron masses binds it by roughly 0.026 eV. No negative state was found to be stable in the gap.", "Counting from the valence-band top, the study from r²SCAN's energies, in HSE06's gap of 3.2 eV, has (+1/0) shallow, about 0.026 eV from the conduction-band bottom by a hydrogen-like model.", "At a charge of +1, it has 4 Ga at 2.25 to 2.28 Å, where N had 4 Ga at 1.95 Å.", "In DD-RSH-CAM some of the charge is in a band at a charge of 0, so that state is left out.", "The defect's own relaxation in DD-RSH-CAM gained 0.01 eV at +1.", "These further numbers aren't settled. A state at a charge of 0 isn't counted, since some of the charge is in a band. If it is counted, then by DD-RSH-CAM's own states, at +1 and 0, (+1/0) lies 0.58 eV inside the conduction band. The energy of so spread an electron depends on the cell. At its one k-point, the perfect crystal's lowest empty level lies 1.14 eV above the conduction-band bottom, and the electron gains up to 0.35 eV by exchange with itself.", "A shallow level's depth isn't the hybrid's own, since the model takes the mass and permittivity that the study in r²SCAN used."]}, "run_times": ["HSE06 single point, with a search for lower states, in our DFT code (72 atoms): 183 s on 8 vCPUs (AMD EPYC).", "HSE06 relaxation, with a search for lower states, in our DFT code (72 atoms): 93 s on 8 vCPUs (AMD EPYC).", "HSE06 band edges of the host in our DFT code (4 atoms): 6 s on 16 vCPUs (AMD EPYC).", "HSE06 relaxation of the host's own cell in our DFT code (4 atoms): 14 s on 8 vCPUs (Intel Xeon).", "HSE06 band edges of the host in our DFT code (4 atoms): 13 s on 8 vCPUs (AMD EPYC).", "HSE06 relaxation, with a search for lower states, in our DFT code, 2 runs (72 atoms): 16 to 29 s each on one H200.", "DD-RSH-CAM single point, with a search for lower states, in our DFT code (72 atoms): 326 s on 8 vCPUs (AMD EPYC).", "DD-RSH-CAM relaxation, with a search for lower states, in our DFT code (72 atoms): 157 s on 8 vCPUs (AMD EPYC).", "DD-RSH-CAM band edges of the host in our DFT code (4 atoms): 7 s on 16 vCPUs (AMD EPYC).", "DD-RSH-CAM relaxation of the host's own cell in our DFT code (4 atoms): 15 s on 8 vCPUs (AMD EPYC).", "DD-RSH-CAM band edges of the host in our DFT code (4 atoms): 21 s on 8 vCPUs (Intel Xeon).", "DD-RSH-CAM relaxation, with a search for lower states, in our DFT code, 2 runs (72 atoms): 27 to 32 s each on one H200.", "HSE06 single point of a reference in our DFT code, 2 runs (2 to 32 atoms): 8 to 83 s each on 8 vCPUs (AMD EPYC).", "r²SCAN single point, with a search for lower states, in our DFT code, 2 runs (72 atoms): 39 to 88 s each on 8 vCPUs (AMD EPYC).", "r²SCAN single point of a reference in our DFT code, 2 runs (2 to 32 atoms): 3 to 6 s each on 8 vCPUs (AMD EPYC)."]}